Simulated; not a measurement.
{"formula": "Fe2TiAl", "space_group": "Fm-3m", "property": "relaxed structure and formation energy", "method": {"name": "r²SCAN", "program": "dft", "known_error": "On magnetic metals in our tests, it missed measured formation enthalpies by 0.08 eV per atom and volumes by 2% on average. Its competing phases and elements may have used one too. Put on one zero, their energies agreed within 0.13 meV per atom in nine of ten, but about one magnetic run in fifty ended in another state."}, "notes": ["A learned potential took the relaxation's first steps, and DFT finished it. No distortion of lower symmetry was looked for, except any that an order of spins or orbitals brings, so the crystal may be unstable against one.", "The hull is built from a list of measured and predicted phases of these elements, in the same method. Most of those were relaxed by a learned potential and then loosely by DFT, which in a few left the potential's cell as it was.", "In our tests the cohesive energies of 22 transition metals missed by 0.4 eV per atom on average, and a compound carries its elements' errors in proportion.", "The states at the Fermi level are averaged over about 0.1 eV.", "Our list of phases has no other structure of this formula, so none was compared.", "r²SCAN puts the magnetic metals Cr, Fe and Co too low in energy beside many of their compounds, so one that has been made can seem unstable, most of all where that element is among its competing phases. In our tests, the formation energies of CoSb, Co₂P, Zr₂Co, HfCo₂, FeGe, FeSi and Cr₃Si lay about 0.1 to 0.2 eV per atom above measured ones, but those of Pt's alloys with Cr or Fe (CrPt₃, FePt, FePt₃ and Fe₃Pt) lay about as far below.", "r²SCAN can give a metal moments that are too large, or that the real one lacks, and can choose the wrong order."], "caution": "Some of these results are doubtful; see the notes after them.", "structure": {"cell": {"a": 5.828}, "sites": [["Fe", "8c", 0.25, 0.25, 0.25], ["Ti", "4a", 0, 0, 0], ["Al", "4b", 0.5, 0.5, 0.5]], "relaxed_in": "r²SCAN", "before_relaxation": {"source": "a calculated one from the Materials Project", "space_group": "Fm-3m", "cell": {"a": 5.791}, "sites": [["Fe", "8c", 0.25, 0.25, 0.25], ["Ti", "4a", 0, 0, 0], ["Al", "4b", 0.5, 0.5, 0.5]]}}, "values": {"formation_energy_eV_per_atom": -0.263, "energy_above_hull_meV_per_atom": 40, "cohesive_energy_eV_per_atom": 4.66, "band_gap_eV": 0.0, "states_at_fermi_level_per_eV_per_atom": 0.57, "unenhanced_sommerfeld_coefficient_mJ_per_K2_per_mol_of_atoms": 1.35, "density_g_per_cm3": 6.26, "volume_Å3_per_atom": 12.37, "magnetic_order": "ferrimagnetic", "kind_of_order_is_decided_in_this_method": true, "net_moment_μB_per_formula_unit": 1.15, "dimensions_of_bonding": 3, "is_polar": false, "nearest_neighbours_Å": {"Fe–Al": 2.52, "Fe–Ti": 2.52}, "neighbours": {"Fe": "4 Ti at 2.52 Å, 4 Al at 2.52 Å and 6 Fe at 2.91 Å", "Ti": "8 Fe at 2.52 Å and 6 Al at 2.91 Å", "Al": "8 Fe at 2.52 Å and 6 Ti at 2.91 Å"}, "lowest_mixture_of_other_formulas": [{"formula": "Ti2Fe3Al", "space_group": "P6_3/mmc", "share_of_atoms": 0.667, "formation_energy_eV_per_atom": -0.31, "structure_is_by_analogy": true}, {"formula": "Fe2Al", "space_group": "P-3m1", "share_of_atoms": 0.25, "formation_energy_eV_per_atom": -0.227, "structure_is_from": "Alexandria"}, {"formula": "TiAl2", "space_group": "I4_1/amd", "share_of_atoms": 0.083, "formation_energy_eV_per_atom": -0.471, "structure_is_from": "the Materials Project"}], "energy_above_that_mixture_meV_per_atom": 40}, "measured": ["Measured on Fe2TiAl (phase not stated): saturation moment per atom 0.0275 μB (4.2 K)."], "notes_on_the_results": {"notes": ["The formation energy is relative to ferromagnetic bcc Fe, ω-Ti (lower in r²SCAN than its usual form) and fcc Al.", "The relaxed crystal is itself among the listed phases, one from the Materials Project, and the Materials Project or the COD lists a sample in its space group.", "In its magnetic order, a distortion strains the crystal by up to 0.9% and shifts atoms by up to 0.07 Å, which is averaged out in the structure that is given."]}, "run_times": {"relaxation_and_ground_state": ["r²SCAN single point, 5 runs (4 atoms, spin-polarised): from 8 s to 74 s (both of those: 1,024 k-points, light settings) on 4 vCPUs (Intel Xeon), summing to 2.1 min.", "r²SCAN relaxation, 4 runs (spin-polarised): from 8 s (4 atoms, 16×16×16 k-mesh, 5 steps) to 22 s (8 atoms, 360 k-points, 6 steps) on 4 vCPUs, summing to 55 s.", "r²SCAN relaxation (16 atoms, 210 k-points, spin-polarised, 14 steps): 8 s on one H100 GPU.", "r²SCAN single point, 16 runs: from 4 s (8 atoms, 512 k-points, spin-polarised, light settings) to 2.1 min (16 atoms, 1,024 k-points, spin-polarised) on 4 vCPUs, summing to 6.0 min.", "r²SCAN relaxation (8 atoms, 392 k-points, spin-polarised, 5 steps): 1.7 min on 4 vCPUs (Intel Xeon Gold 6455B).", "r²SCAN single point with band energies (16 atoms, 1,024 k-points, bands at 204 k-points, spin-polarised): 5 s on one H100 GPU.", "Together these used 43 vCPU-minutes and 13 s of an H100."]}}